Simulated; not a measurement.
{"material": "amorphous Y₀.₈Si₀.₂O₁.₁₆N₀.₂₉ on 4H-SiC", "family": "amorphous insulators on GaN and silicon carbide", "design": {"channel": "4H-SiC", "host": "Y", "guest": "Si", "share": 0.2, "nitrogen": 0.2}, "what": "one periodic stack of amorphous Y₀.₈Si₀.₂O₁.₁₆N₀.₂₉ and 4H-SiC(0001), with two interfaces", "formula": "Y32C120H24N14O55Si128", "method": "Quenched from the melt with the learned potential PET-MAD, and partly relaxed in r²SCAN with the channel's inner planes held. The barriers use this stack's line-up, HSE06 edges for the channel, and dielectric-dependent PBE0 edges for the vibrating glass. The channel is two mirrored halves, whose backs are capped with hydrogen and face each other across a gap.", "check_against_measurements": {"summary": "Barriers for holes were compared with 18 photoemission values from three groups, mostly of simple oxides on GaN. A change of insulator within one group's values was 0.63 eV off, against 1.03 eV for predicting no change, but among the metal oxides alone it was hardly better than predicting no change. Barriers for electrons failed the same check (1.6 eV off, no better than no change), and oxynitrides, the interface's own dipole and the other properties are unchecked.", "properties": {"barrier for holes": {"bar": "missed, with an error in a change of 0.63 eV, where 0.5 was allowed and predicting no change gives 1.03", "least_change_taken_as_resolved": "0.65 eV"}}, "failed": {"barrier for electrons": "an error in a change of 1.63 eV, against a bar of 0.50 and 1.60 for predicting no change"}}, "known_limit": "Against 12 measured cases on GaN and SiC, ten of this method's conduction edges were within about 0.8 eV, as often high as low. MgO's was about 3 eV too low, and that of an oxide of Al and Ti 1.5 eV too high. So a change in the barrier for electrons between insulators was no better than predicting none.", "caveats": ["By our own rule, a cell is partly crystallised if its cations' strongest Bragg peak is over half a perfect crystal's. Glassy ones have 0.15 to 0.4 of it, and some lie between.", "The hybrid's gaps of these glasses can miss those of real films by about 2 eV either way. Silica's is 9.9 eV against a measured 8.9 (Afanas'ev and Stesmans, 2000), and MgO's barriers on GaN are 2.3 eV for holes and 0.1 for electrons, against a measured 1.2 and 2.8 (Supardan and colleagues, 2019)."], "quench_ps": 13.8, "partly_crystallised": false, "strongest_bragg_peak_of_the_cations": 0.292, "barriers_ev": {"electrons": 1.507, "holes": -0.08}, "r2scan_gap_at_one_k_point_ev": 0.721, "largest_force_left_ev_angstrom": 0.03, "structure_from_learned_potential": {"lattice_angstrom": [[9.228, 5.328, 0.0], [-9.228, 5.328, 0.0], [0.0, 0.0, 46.177]], "sites_fractional": [["Si", 0.0006, 0.501, 0.5964], ["Si", 0.1658, 0.8366, 0.597], ["Si", 0.9952, 0.0041, 0.5952], ["Si", 0.1647, 0.3347, 0.5862], ["Si", 0.3325, 0.6713, 0.5961], ["Si", 0.3328, 0.171, 0.5942], ["Si", 0.502, 0.4988, 0.5929], ["Si", 0.6691, 0.8317, 0.5945], ["Si", 0.5027, 0.0036, 0.5864], ["Si", 0.6675, 0.3361, 0.594], ["Si", 0.8356, 0.6694, 0.5959], ["Si", 0.8265, 0.1623, 0.5963], ["C", 0.1668, 0.6701, 0.582], ["C", 0.3322, 0.0018, 0.581], ["C", 0.1654, 0.167, 0.5799], ["C", 0.3337, 0.5042, 0.5808], ["C", 0.5007, 0.8335, 0.5807], ["C", 0.4994, 0.3323, 0.5795], ["C", 0.6682, 0.6663, 0.5801], ["C", 0.8307, 0.9999, 0.5802], ["C", 0.6678, 0.1708, 0.5792], ["C", 0.8351, 0.5026, 0.5811], ["C", 0.0013, 0.8379, 0.5819], ["C", 0.9962, 0.3321, 0.5808], ["Si", 0.1661, 0.6675, 0.5402], ["Si", 0.3326, 0.0, 0.5388], ["Si", 0.166, 0.1661, 0.5384], ["Si", 0.3336, 0.5015, 0.5386], ["Si", 0.5002, 0.833, 0.5387], ["Si", 0.5004, 0.3332, 0.5389], ["Si", 0.6682, 0.6668, 0.5393], ["Si", 0.8328, 0.9996, 0.5395], ["Si", 0.6675, 0.1679, 0.5383], ["Si", 0.8338, 0.5013, 0.5399], ["Si", 0.9996, 0.8333, 0.5401], ["Si", 0.9986, 0.3329, 0.5389], ["C", 0.1667, 0.5, 0.5254], ["C", 0.3333, 0.8333, 0.5254], ["C", 0.1667, 1.0, 0.5254], ["C", 0.3333, 0.3333, 0.5254], ["C", 0.5, 0.6667, 0.5254], ["C", 0.5, 0.1667, 0.5254], ["C", 0.6667, 0.5, 0.5254], ["C", 0.8333, 0.8333, 0.5254], ["C", 0.6667, 1.0, 0.5254], ["C", 0.8333, 0.3333, 0.5254], ["C", 0.0, 0.6667, 0.5254], ["C", 0.0, 0.1667, 0.5254], ["Si", 0.1667, 0.5, 0.4844], ["Si", 0.3333, 0.8333, 0.4844], ["Si", 0.1667, 1.0, 0.4844], ["Si", 0.3333, 0.3333, 0.4844], ["Si", 0.5, 0.6667, 0.4844], ["Si", 0.5, 0.1667, 0.4844], ["Si", 0.6667, 0.5, 0.4844], ["Si", 0.8333, 0.8333, 0.4844], ["Si", 0.6667, 1.0, 0.4844], ["Si", 0.8333, 0.3333, 0.4844], ["Si", 0.0, 0.6667, 0.4844], ["Si", 0.0, 0.1667, 0.4844], ["C", 0.1667, 0.6667, 0.4707], ["C", 0.3333, 0.0, 0.4707], ["C", 0.1667, 0.1667, 0.4707], ["C", 0.3333, 0.5, 0.4707], ["C", 0.5, 0.8333, 0.4707], ["C", 0.5, 0.3333, 0.4707], ["C", 0.6667, 0.6667, 0.4707], ["C", 0.8333, 0.0, 0.4707], ["C", 0.6667, 0.1667, 0.4707], ["C", 0.8333, 0.5, 0.4707], ["C", 0.0, 0.8333, 0.4707], ["C", 0.0, 0.3333, 0.4707], ["Si", 0.1667, 0.6667, 0.4299], ["Si", 0.3333, 0.0, 0.4299], ["Si", 0.1667, 0.1667, 0.4299], ["Si", 0.3333, 0.5, 0.4299], ["Si", 0.5, 0.8333, 0.4299], ["Si", 0.5, 0.3333, 0.4299], ["Si", 0.6667, 0.6667, 0.4299], ["Si", 0.8333, 0.0, 0.4299], ["Si", 0.6667, 0.1667, 0.4299], ["Si", 0.8333, 0.5, 0.4299], ["Si", 0.0, 0.8333, 0.4299], ["Si", 0.0, 0.3333, 0.4299], ["C", 1.0, 0.5, 0.4164], ["C", 0.1667, 0.8333, 0.4164], ["C", 0.0, 0.0, 0.4164], ["C", 0.1667, 0.3333, 0.4164], ["C", 0.3333, 0.6667, 0.4164], ["C", 0.3333, 0.1667, 0.4164], ["C", 0.5, 0.5, 0.4164], ["C", 0.6667, 0.8333, 0.4164], ["C", 0.5, 1.0, 0.4164], ["C", 0.6667, 0.3333, 0.4164], ["C", 0.8333, 0.6667, 0.4164], ["C", 0.8333, 0.1667, 0.4164], ["Si", 1.0, 0.5, 0.3754], ["Si", 0.1667, 0.8333, 0.3754], ["Si", 0.0, 0.0, 0.3754], ["Si", 0.1667, 0.3333, 0.3754], ["Si", 0.3333, 0.6667, 0.3754], ["Si", 0.3333, 0.1667, 0.3754], ["Si", 0.5, 0.5, 0.3754], ["Si", 0.6667, 0.8333, 0.3754], ["Si", 0.5, 1.0, 0.3754], ["Si", 0.6667, 0.3333, 0.3754], ["Si", 0.8333, 0.6667, 0.3754], ["Si", 0.8333, 0.1667, 0.3754], ["C", 0.1667, 0.6667, 0.3617], ["C", 0.3333, 0.0, 0.3617], ["C", 0.1667, 0.1667, 0.3617], ["C", 0.3333, 0.5, 0.3617], ["C", 0.5, 0.8333, 0.3617], ["C", 0.5, 0.3333, 0.3617], ["C", 0.6667, 0.6667, 0.3617], ["C", 0.8333, 0.0, 0.3617], ["C", 0.6667, 0.1667, 0.3617], ["C", 0.8333, 0.5, 0.3617], ["C", 0.0, 0.8333, 0.3617], ["C", 0.0, 0.3333, 0.3617], ["H", 0.1667, 0.6667, 0.3385], ["H", 0.3333, 0.0, 0.3385], ["H", 0.1667, 0.1667, 0.3385], ["H", 0.3333, 0.5, 0.3385], ["H", 0.5, 0.8333, 0.3385], ["H", 0.5, 0.3333, 0.3385], ["H", 0.6667, 0.6667, 0.3385], ["H", 0.8333, 0.0, 0.3385], ["H", 0.6667, 0.1667, 0.3385], ["H", 0.8333, 0.5, 0.3385], ["H", 0.0, 0.8333, 0.3385], ["H", 0.0, 0.3333, 0.3385], ["Si", 0.9975, 0.4982, 0.9983], ["Si", 0.1686, 0.8348, 0.9982], ["Si", 0.0016, 0.0047, 0.9975], ["Si", 0.1654, 0.3341, 0.001], ["Si", 0.3315, 0.6703, 0.0007], ["Si", 0.3377, 0.1677, 0.9998], ["Si", 0.5007, 0.5024, 0.0014], ["Si", 0.6644, 0.8336, 0.999], ["Si", 0.4988, 0.9986, 0.0021], ["Si", 0.6654, 0.3397, 0.0011], ["Si", 0.8341, 0.6678, 0.9991], ["Si", 0.8371, 0.1679, 0.9974], ["C", 0.1639, 0.6666, 0.0133], ["C", 0.3328, 0.0003, 0.0142], ["C", 0.1698, 0.1683, 0.0131], ["C", 0.3323, 0.5032, 0.0131], ["C", 0.4992, 0.8328, 0.0148], ["C", 0.4983, 0.3348, 0.0148], ["C", 0.6685, 0.6691, 0.0135], ["C", 0.8329, 0.0001, 0.0128], ["C", 0.668, 0.1694, 0.0119], ["C", 0.8338, 0.5018, 0.0136], ["C", 0.002, 0.8366, 0.0119], ["C", 0.9991, 0.3339, 0.0138], ["Si", 0.1657, 0.6665, 0.0542], ["Si", 0.3326, 0.9997, 0.0547], ["Si", 0.1668, 0.1663, 0.0541], ["Si", 0.3333, 0.5006, 0.0546], ["Si", 0.4999, 0.8331, 0.055], ["Si", 0.4995, 0.3337, 0.0551], ["Si", 0.6671, 0.6671, 0.0544], ["Si", 0.8335, 0.0001, 0.0537], ["Si", 0.6677, 0.1673, 0.054], ["Si", 0.8339, 0.5006, 0.0544], ["Si", 0.0005, 0.8343, 0.0535], ["Si", 0.9994, 0.3332, 0.0543], ["C", 0.1667, 0.5, 0.068], ["C", 0.3333, 0.8333, 0.068], ["C", 0.1667, 1.0, 0.068], ["C", 0.3333, 0.3333, 0.068], ["C", 0.5, 0.6667, 0.068], ["C", 0.5, 0.1667, 0.068], ["C", 0.6667, 0.5, 0.068], ["C", 0.8333, 0.8333, 0.068], ["C", 0.6667, 1.0, 0.068], ["C", 0.8333, 0.3333, 0.068], ["C", 0.0, 0.6667, 0.068], ["C", 0.0, 0.1667, 0.068], ["Si", 0.1667, 0.5, 0.1091], ["Si", 0.3333, 0.8333, 0.1091], ["Si", 0.1667, 1.0, 0.1091], ["Si", 0.3333, 0.3333, 0.1091], ["Si", 0.5, 0.6667, 0.1091], ["Si", 0.5, 0.1667, 0.1091], ["Si", 0.6667, 0.5, 0.1091], ["Si", 0.8333, 0.8333, 0.1091], ["Si", 0.6667, 1.0, 0.1091], ["Si", 0.8333, 0.3333, 0.1091], ["Si", 0.0, 0.6667, 0.1091], ["Si", 0.0, 0.1667, 0.1091], ["C", 0.1667, 0.6667, 0.1227], ["C", 0.3333, 0.0, 0.1227], ["C", 0.1667, 0.1667, 0.1227], ["C", 0.3333, 0.5, 0.1227], ["C", 0.5, 0.8333, 0.1227], ["C", 0.5, 0.3333, 0.1227], ["C", 0.6667, 0.6667, 0.1227], ["C", 0.8333, 0.0, 0.1227], ["C", 0.6667, 0.1667, 0.1227], ["C", 0.8333, 0.5, 0.1227], ["C", 0.0, 0.8333, 0.1227], ["C", 0.0, 0.3333, 0.1227], ["Si", 0.1667, 0.6667, 0.1636], ["Si", 0.3333, 0.0, 0.1636], ["Si", 0.1667, 0.1667, 0.1636], ["Si", 0.3333, 0.5, 0.1636], ["Si", 0.5, 0.8333, 0.1636], ["Si", 0.5, 0.3333, 0.1636], ["Si", 0.6667, 0.6667, 0.1636], ["Si", 0.8333, 0.0, 0.1636], ["Si", 0.6667, 0.1667, 0.1636], ["Si", 0.8333, 0.5, 0.1636], ["Si", 0.0, 0.8333, 0.1636], ["Si", 0.0, 0.3333, 0.1636], ["C", 1.0, 0.5, 0.1771], ["C", 0.1667, 0.8333, 0.1771], ["C", 0.0, 0.0, 0.1771], ["C", 0.1667, 0.3333, 0.1771], ["C", 0.3333, 0.6667, 0.1771], ["C", 0.3333, 0.1667, 0.1771], ["C", 0.5, 0.5, 0.1771], ["C", 0.6667, 0.8333, 0.1771], ["C", 0.5, 1.0, 0.1771], ["C", 0.6667, 0.3333, 0.1771], ["C", 0.8333, 0.6667, 0.1771], ["C", 0.8333, 0.1667, 0.1771], ["Si", 1.0, 0.5, 0.2181], ["Si", 0.1667, 0.8333, 0.2181], ["Si", 0.0, 0.0, 0.2181], ["Si", 0.1667, 0.3333, 0.2181], ["Si", 0.3333, 0.6667, 0.2181], ["Si", 0.3333, 0.1667, 0.2181], ["Si", 0.5, 0.5, 0.2181], ["Si", 0.6667, 0.8333, 0.2181], ["Si", 0.5, 1.0, 0.2181], ["Si", 0.6667, 0.3333, 0.2181], ["Si", 0.8333, 0.6667, 0.2181], ["Si", 0.8333, 0.1667, 0.2181], ["C", 0.1667, 0.6667, 0.2318], ["C", 0.3333, 0.0, 0.2318], ["C", 0.1667, 0.1667, 0.2318], ["C", 0.3333, 0.5, 0.2318], ["C", 0.5, 0.8333, 0.2318], ["C", 0.5, 0.3333, 0.2318], ["C", 0.6667, 0.6667, 0.2318], ["C", 0.8333, 0.0, 0.2318], ["C", 0.6667, 0.1667, 0.2318], ["C", 0.8333, 0.5, 0.2318], ["C", 0.0, 0.8333, 0.2318], ["C", 0.0, 0.3333, 0.2318], ["H", 0.1667, 0.6667, 0.2549], ["H", 0.3333, 0.0, 0.2549], ["H", 0.1667, 0.1667, 0.2549], ["H", 0.3333, 0.5, 0.2549], ["H", 0.5, 0.8333, 0.2549], ["H", 0.5, 0.3333, 0.2549], ["H", 0.6667, 0.6667, 0.2549], ["H", 0.8333, 0.0, 0.2549], ["H", 0.6667, 0.1667, 0.2549], ["H", 0.8333, 0.5, 0.2549], ["H", 0.0, 0.8333, 0.2549], ["H", 0.0, 0.3333, 0.2549], ["O", 0.3496, 0.6858, 0.6313], ["Y", 0.9277, 0.0765, 0.8773], ["O", 0.6459, 0.2933, 0.6914], ["Y", 0.3537, 0.8621, 0.6629], ["O", 0.4183, 0.7199, 0.7715], ["Y", 0.502, 0.6418, 0.66], ["N", 0.7415, 0.3684, 0.8744], ["O", 0.3455, 0.052, 0.6801], ["N", 0.1107, 0.965, 0.8162], ["O", 0.4762, 0.3763, 0.9254], ["O", 0.8454, 0.1764, 0.6933], ["O", 0.4474, 0.3599, 0.7275], ["Y", 0.2269, 0.9006, 0.7879], ["O", 0.5898, 0.6745, 0.7266], ["O", 0.1809, 0.8577, 0.6324], ["N", 0.1889, 0.8394, 0.961], ["Y", 0.4677, 0.5477, 0.7642], ["Y", 0.097, 0.4336, 0.7587], ["N", 0.3767, 0.5685, 0.9039], ["O", 0.651, 0.3156, 0.7572], ["O", 0.3279, 0.6836, 0.9644], ["Y", 0.808, 0.2288, 0.8273], ["N", 0.3814, 0.1583, 0.7846], ["O", 0.9407, 0.4624, 0.733], ["O", 0.1647, 0.9065, 0.7439], ["Y", 0.6391, 0.4632, 0.8458], ["O", 0.7661, 0.6288, 0.9102], ["O", 0.2666, 0.7439, 0.7021], ["Si", 0.7908, 0.7634, 0.8881], ["O", 0.8516, 0.6504, 0.7472], ["O", 0.665, 0.3407, 0.8106], ["N", 0.9156, 0.8461, 0.6854], ["O", 0.6633, 0.3319, 0.6292], ["Y", 0.1386, 0.0221, 0.6639], ["Si", 0.3067, 0.3507, 0.7092], ["Y", 0.6928, 0.4745, 0.7174], ["O", 0.3693, 0.1718, 0.9648], ["O", 0.1555, 0.3306, 0.9655], ["Y", 0.8709, 0.8261, 0.8212], ["O", 0.7054, 0.7443, 0.786], ["Si", 0.5591, 0.216, 0.7864], ["Y", 0.5675, 0.6276, 0.9336], ["O", 0.8461, 0.6793, 0.6313], ["O", 0.6427, 0.8224, 0.9644], ["N", 0.6732, 0.074, 0.8794], ["O", 0.0011, 0.49, 0.6308], ["Y", 0.3129, 0.3396, 0.8886], ["O", 0.4703, 0.7606, 0.8317], ["Y", 0.9983, 0.8351, 0.936], ["Y", 0.9871, 0.5737, 0.8607], ["Y", 0.5019, 0.8012, 0.8774], ["O", 0.363, 0.4196, 0.6777], ["O", 0.6494, 0.3582, 0.966], ["Y", 0.2004, 0.9662, 0.8605], ["O", 0.828, 0.0235, 0.8287], ["O", 0.4973, 0.4884, 0.6275], ["N", 0.8544, 0.1679, 0.9607], ["Si", 0.8385, 0.6833, 0.6671], ["O", 0.8951, 0.3025, 0.7822], ["N", 0.7116, 0.8495, 0.9047], ["N", 0.0158, 0.0271, 0.9606], ["O", 0.8336, 0.6663, 0.9641], ["Y", 0.863, 0.506, 0.7813], ["O", 0.9902, 0.4917, 0.9634], ["O", 0.3999, 0.855, 0.9178], ["O", 0.9949, 0.023, 0.6301], ["O", 0.6664, 0.8172, 0.6294], ["Y", 0.2464, 0.2271, 0.8149], ["O", 0.7205, 0.9692, 0.7486], ["Y", 0.812, 0.4488, 0.9256], ["O", 0.4112, 0.3908, 0.8446], ["O", 0.6639, 0.5755, 0.6754], ["Y", 0.0546, 0.6976, 0.7187], ["Si", 0.605, 0.1904, 0.8845], ["O", 0.866, 0.6128, 0.8241], ["Y", 0.1641, 0.4991, 0.9281], ["N", 0.8041, 0.1563, 0.6318], ["Si", 0.0146, 0.1804, 0.9476], ["Y", 0.6638, 0.0201, 0.9306], ["Y", 0.2512, 0.6056, 0.818], ["Y", 0.8384, 0.3384, 0.6618], ["O", 0.5985, 0.09, 0.7963], ["O", 0.1168, 0.6299, 0.7823], ["O", 0.2001, 0.7613, 0.8456], ["Y", 0.4794, 0.8194, 0.7261], ["O", 0.2558, 0.4214, 0.792], ["O", 0.4852, 0.9746, 0.9667], ["O", 0.1955, 0.1778, 0.7053], ["O", 0.2663, 0.4477, 0.73], ["Y", 0.8088, 0.8298, 0.737], ["Si", 0.5075, 0.2622, 0.9428], ["Y", 0.7433, 0.1817, 0.7335], ["O", 0.9002, 0.5832, 0.6822], ["O", 0.3198, 0.1717, 0.6291], ["Y", 0.7955, 0.998, 0.6623], ["O", 0.4386, 0.1384, 0.8713], ["N", 0.9757, 0.8743, 0.8846], ["Y", 0.6172, 0.8916, 0.7958], ["O", 0.0316, 0.4243, 0.8391], ["N", 0.0605, 0.2444, 0.9133], ["O", 0.7068, 0.6963, 0.8575], ["O", 0.5542, 0.8591, 0.6793], ["Si", 0.3396, 0.8394, 0.9499], ["O", 0.0284, 0.572, 0.9073], ["Y", 0.3587, 0.1074, 0.728], ["O", 0.1525, 0.1627, 0.8603], ["O", 0.5069, 0.0294, 0.7339], ["N", 0.5958, 0.2014, 0.9224], ["Y", 0.4978, 0.3165, 0.6587]]}, "structure_after_r2scan": {"lattice_angstrom": [[9.228, 5.328, 0.0], [-9.228, 5.328, 0.0], [0.0, 0.0, 46.177]], "sites_fractional": [["Si", 0.0002, 0.4985, 0.5962], ["Si", 0.1656, 0.8338, 0.5966], ["Si", 0.9953, 0.0018, 0.5949], ["Si", 0.1647, 0.3331, 0.5865], ["Si", 0.3319, 0.6685, 0.5958], ["Si", 0.3327, 0.1691, 0.594], ["Si", 0.5017, 0.4967, 0.5929], ["Si", 0.6686, 0.8293, 0.5944], ["Si", 0.5032, 0.0025, 0.5862], ["Si", 0.6673, 0.3346, 0.5939], ["Si", 0.8354, 0.6672, 0.596], ["Si", 0.8264, 0.1597, 0.5961], ["C", 0.1664, 0.6677, 0.5817], ["C", 0.3325, 0.0001, 0.5808], ["C", 0.1654, 0.1658, 0.5797], ["C", 0.3336, 0.5022, 0.5805], ["C", 0.5005, 0.8323, 0.5805], ["C", 0.4993, 0.3308, 0.5793], ["C", 0.6681, 0.6645, 0.58], ["C", 0.8304, 0.9977, 0.58], ["C", 0.668, 0.1695, 0.579], ["C", 0.8351, 0.5012, 0.581], ["C", 0.001, 0.8357, 0.5817], ["C", 0.9964, 0.3303, 0.5805], ["Si", 0.1659, 0.6668, 0.5403], ["Si", 0.3329, 0.9999, 0.5388], ["Si", 0.1661, 0.1661, 0.5385], ["Si", 0.3332, 0.5009, 0.5387], ["Si", 0.5002, 0.8329, 0.5388], ["Si", 0.5004, 0.333, 0.539], ["Si", 0.6684, 0.6664, 0.5395], ["Si", 0.8328, 0.9991, 0.5396], ["Si", 0.6674, 0.1676, 0.5383], ["Si", 0.8338, 0.5011, 0.54], ["Si", 0.9993, 0.8328, 0.5402], ["Si", 0.9987, 0.3324, 0.539], ["C", 0.1667, 0.5, 0.5254], ["C", 0.3333, 0.8333, 0.5254], ["C", 0.1667, 1.0, 0.5254], ["C", 0.3333, 0.3333, 0.5254], ["C", 0.5, 0.6667, 0.5254], ["C", 0.5, 0.1667, 0.5254], ["C", 0.6667, 0.5, 0.5254], ["C", 0.8333, 0.8333, 0.5254], ["C", 0.6667, 1.0, 0.5254], ["C", 0.8333, 0.3333, 0.5254], ["C", 0.0, 0.6667, 0.5254], ["C", 0.0, 0.1667, 0.5254], ["Si", 0.1667, 0.5, 0.4844], ["Si", 0.3333, 0.8333, 0.4844], ["Si", 0.1667, 1.0, 0.4844], ["Si", 0.3333, 0.3333, 0.4844], ["Si", 0.5, 0.6667, 0.4844], ["Si", 0.5, 0.1667, 0.4844], ["Si", 0.6667, 0.5, 0.4844], ["Si", 0.8333, 0.8333, 0.4844], ["Si", 0.6667, 1.0, 0.4844], ["Si", 0.8333, 0.3333, 0.4844], ["Si", 0.0, 0.6667, 0.4844], ["Si", 0.0, 0.1667, 0.4844], ["C", 0.1667, 0.6667, 0.4707], ["C", 0.3333, 0.0, 0.4707], ["C", 0.1667, 0.1667, 0.4707], ["C", 0.3333, 0.5, 0.4707], ["C", 0.5, 0.8333, 0.4707], ["C", 0.5, 0.3333, 0.4707], ["C", 0.6667, 0.6667, 0.4707], ["C", 0.8333, 0.0, 0.4707], ["C", 0.6667, 0.1667, 0.4707], ["C", 0.8333, 0.5, 0.4707], ["C", 0.0, 0.8333, 0.4707], ["C", 0.0, 0.3333, 0.4707], ["Si", 0.1667, 0.6667, 0.4299], ["Si", 0.3333, 0.0, 0.4299], ["Si", 0.1667, 0.1667, 0.4299], ["Si", 0.3333, 0.5, 0.4299], ["Si", 0.5, 0.8333, 0.4299], ["Si", 0.5, 0.3333, 0.4299], ["Si", 0.6667, 0.6667, 0.4299], ["Si", 0.8333, 0.0, 0.4299], ["Si", 0.6667, 0.1667, 0.4299], ["Si", 0.8333, 0.5, 0.4299], ["Si", 0.0, 0.8333, 0.4299], ["Si", 0.0, 0.3333, 0.4299], ["C", 1.0, 0.5, 0.4164], ["C", 0.1667, 0.8333, 0.4164], ["C", 0.0, 0.0, 0.4164], ["C", 0.1667, 0.3333, 0.4164], ["C", 0.3333, 0.6667, 0.4164], ["C", 0.3333, 0.1667, 0.4164], ["C", 0.5, 0.5, 0.4164], ["C", 0.6667, 0.8333, 0.4164], ["C", 0.5, 1.0, 0.4164], ["C", 0.6667, 0.3333, 0.4164], ["C", 0.8333, 0.6667, 0.4164], ["C", 0.8333, 0.1667, 0.4164], ["Si", 1.0, 0.5, 0.3754], ["Si", 0.1667, 0.8333, 0.3754], ["Si", 0.0, 0.0, 0.3754], ["Si", 0.1667, 0.3333, 0.3754], ["Si", 0.3333, 0.6667, 0.3754], ["Si", 0.3333, 0.1667, 0.3754], ["Si", 0.5, 0.5, 0.3754], ["Si", 0.6667, 0.8333, 0.3754], ["Si", 0.5, 1.0, 0.3754], ["Si", 0.6667, 0.3333, 0.3754], ["Si", 0.8333, 0.6667, 0.3754], ["Si", 0.8333, 0.1667, 0.3754], ["C", 0.1667, 0.6667, 0.3617], ["C", 0.3333, 0.0, 0.3617], ["C", 0.1667, 0.1667, 0.3617], ["C", 0.3333, 0.5, 0.3617], ["C", 0.5, 0.8333, 0.3617], ["C", 0.5, 0.3333, 0.3617], ["C", 0.6667, 0.6667, 0.3617], ["C", 0.8333, 0.0, 0.3617], ["C", 0.6667, 0.1667, 0.3617], ["C", 0.8333, 0.5, 0.3617], ["C", 0.0, 0.8333, 0.3617], ["C", 0.0, 0.3333, 0.3617], ["H", 0.1667, 0.6667, 0.3385], ["H", 0.3333, 0.0, 0.3385], ["H", 0.1667, 0.1667, 0.3385], ["H", 0.3333, 0.5, 0.3385], ["H", 0.5, 0.8333, 0.3385], ["H", 0.5, 0.3333, 0.3385], ["H", 0.6667, 0.6667, 0.3385], ["H", 0.8333, 0.0, 0.3385], ["H", 0.6667, 0.1667, 0.3385], ["H", 0.8333, 0.5, 0.3385], ["H", 0.0, 0.8333, 0.3385], ["H", 0.0, 0.3333, 0.3385], ["Si", 0.998, 0.4968, 0.9977], ["Si", 0.1684, 0.833, 0.9977], ["Si", 0.0005, 0.0026, 0.997], ["Si", 0.1628, 0.33, 0.0004], ["Si", 0.3316, 0.6708, 0.0002], ["Si", 0.3354, 0.1645, 0.9996], ["Si", 0.5005, 0.4996, 0.0081], ["Si", 0.6632, 0.8332, 0.9985], ["Si", 0.4985, 0.9979, 0.0015], ["Si", 0.6679, 0.3387, 0.0008], ["Si", 0.8357, 0.6662, 0.9989], ["Si", 0.836, 0.1657, 0.9968], ["C", 0.1641, 0.6649, 0.0131], ["C", 0.3327, 0.9993, 0.0139], ["C", 0.1693, 0.1669, 0.0129], ["C", 0.3323, 0.5012, 0.0121], ["C", 0.4991, 0.8322, 0.0145], ["C", 0.4985, 0.332, 0.0148], ["C", 0.668, 0.6675, 0.0131], ["C", 0.8318, 0.998, 0.0125], ["C", 0.6675, 0.1683, 0.0117], ["C", 0.8346, 0.5009, 0.0134], ["C", 0.0017, 0.8352, 0.0117], ["C", 0.999, 0.3324, 0.0135], ["Si", 0.1657, 0.6667, 0.0539], ["Si", 0.3321, 0.9991, 0.0544], ["Si", 0.1661, 0.1654, 0.0539], ["Si", 0.3321, 0.5002, 0.0552], ["Si", 0.4998, 0.8336, 0.0547], ["Si", 0.4995, 0.3322, 0.0558], ["Si", 0.668, 0.6676, 0.0551], ["Si", 0.8331, 0.9999, 0.0534], ["Si", 0.6679, 0.167, 0.0537], ["Si", 0.8347, 0.5003, 0.0541], ["Si", 0.001, 0.834, 0.0533], ["Si", 0.9988, 0.3324, 0.0539], ["C", 0.1667, 0.5, 0.068], ["C", 0.3333, 0.8333, 0.068], ["C", 0.1667, 1.0, 0.068], ["C", 0.3333, 0.3333, 0.068], ["C", 0.5, 0.6667, 0.068], ["C", 0.5, 0.1667, 0.068], ["C", 0.6667, 0.5, 0.068], ["C", 0.8333, 0.8333, 0.068], ["C", 0.6667, 1.0, 0.068], ["C", 0.8333, 0.3333, 0.068], ["C", 0.0, 0.6667, 0.068], ["C", 0.0, 0.1667, 0.068], ["Si", 0.1667, 0.5, 0.1091], ["Si", 0.3333, 0.8333, 0.1091], ["Si", 0.1667, 1.0, 0.1091], ["Si", 0.3333, 0.3333, 0.1091], ["Si", 0.5, 0.6667, 0.1091], ["Si", 0.5, 0.1667, 0.1091], ["Si", 0.6667, 0.5, 0.1091], ["Si", 0.8333, 0.8333, 0.1091], ["Si", 0.6667, 1.0, 0.1091], ["Si", 0.8333, 0.3333, 0.1091], ["Si", 0.0, 0.6667, 0.1091], ["Si", 0.0, 0.1667, 0.1091], ["C", 0.1667, 0.6667, 0.1227], ["C", 0.3333, 0.0, 0.1227], ["C", 0.1667, 0.1667, 0.1227], ["C", 0.3333, 0.5, 0.1227], ["C", 0.5, 0.8333, 0.1227], ["C", 0.5, 0.3333, 0.1227], ["C", 0.6667, 0.6667, 0.1227], ["C", 0.8333, 0.0, 0.1227], ["C", 0.6667, 0.1667, 0.1227], ["C", 0.8333, 0.5, 0.1227], ["C", 0.0, 0.8333, 0.1227], ["C", 0.0, 0.3333, 0.1227], ["Si", 0.1667, 0.6667, 0.1636], ["Si", 0.3333, 0.0, 0.1636], ["Si", 0.1667, 0.1667, 0.1636], ["Si", 0.3333, 0.5, 0.1636], ["Si", 0.5, 0.8333, 0.1636], ["Si", 0.5, 0.3333, 0.1636], ["Si", 0.6667, 0.6667, 0.1636], ["Si", 0.8333, 0.0, 0.1636], ["Si", 0.6667, 0.1667, 0.1636], ["Si", 0.8333, 0.5, 0.1636], ["Si", 0.0, 0.8333, 0.1636], ["Si", 0.0, 0.3333, 0.1636], ["C", 1.0, 0.5, 0.1771], ["C", 0.1667, 0.8333, 0.1771], ["C", 0.0, 0.0, 0.1771], ["C", 0.1667, 0.3333, 0.1771], ["C", 0.3333, 0.6667, 0.1771], ["C", 0.3333, 0.1667, 0.1771], ["C", 0.5, 0.5, 0.1771], ["C", 0.6667, 0.8333, 0.1771], ["C", 0.5, 1.0, 0.1771], ["C", 0.6667, 0.3333, 0.1771], ["C", 0.8333, 0.6667, 0.1771], ["C", 0.8333, 0.1667, 0.1771], ["Si", 1.0, 0.5, 0.2181], ["Si", 0.1667, 0.8333, 0.2181], ["Si", 0.0, 0.0, 0.2181], ["Si", 0.1667, 0.3333, 0.2181], ["Si", 0.3333, 0.6667, 0.2181], ["Si", 0.3333, 0.1667, 0.2181], ["Si", 0.5, 0.5, 0.2181], ["Si", 0.6667, 0.8333, 0.2181], ["Si", 0.5, 1.0, 0.2181], ["Si", 0.6667, 0.3333, 0.2181], ["Si", 0.8333, 0.6667, 0.2181], ["Si", 0.8333, 0.1667, 0.2181], ["C", 0.1667, 0.6667, 0.2318], ["C", 0.3333, 0.0, 0.2318], ["C", 0.1667, 0.1667, 0.2318], ["C", 0.3333, 0.5, 0.2318], ["C", 0.5, 0.8333, 0.2318], ["C", 0.5, 0.3333, 0.2318], ["C", 0.6667, 0.6667, 0.2318], ["C", 0.8333, 0.0, 0.2318], ["C", 0.6667, 0.1667, 0.2318], ["C", 0.8333, 0.5, 0.2318], ["C", 0.0, 0.8333, 0.2318], ["C", 0.0, 0.3333, 0.2318], ["H", 0.1667, 0.6667, 0.2549], ["H", 0.3333, 0.0, 0.2549], ["H", 0.1667, 0.1667, 0.2549], ["H", 0.3333, 0.5, 0.2549], ["H", 0.5, 0.8333, 0.2549], ["H", 0.5, 0.3333, 0.2549], ["H", 0.6667, 0.6667, 0.2549], ["H", 0.8333, 0.0, 0.2549], ["H", 0.6667, 0.1667, 0.2549], ["H", 0.8333, 0.5, 0.2549], ["H", 0.0, 0.8333, 0.2549], ["H", 0.0, 0.3333, 0.2549], ["O", 0.3499, 0.6803, 0.6308], ["Y", 0.9322, 0.0724, 0.8766], ["O", 0.6461, 0.2828, 0.6897], ["Y", 0.3466, 0.8482, 0.6635], ["O", 0.4151, 0.7049, 0.7714], ["Y", 0.5021, 0.6342, 0.6605], ["N", 0.7413, 0.3679, 0.8742], ["O", 0.3394, 0.0384, 0.68], ["N", 0.1079, 0.9595, 0.816], ["O", 0.4811, 0.3828, 0.9265], ["O", 0.8441, 0.1668, 0.6931], ["O", 0.4452, 0.3468, 0.7249], ["Y", 0.2271, 0.8935, 0.789], ["O", 0.583, 0.6599, 0.7254], ["O", 0.1807, 0.8526, 0.6317], ["N", 0.1873, 0.8373, 0.9605], ["Y", 0.4626, 0.5324, 0.7629], ["Y", 0.0846, 0.405, 0.7574], ["N", 0.3763, 0.5655, 0.9021], ["O", 0.6446, 0.3013, 0.7567], ["O", 0.3279, 0.6823, 0.9638], ["Y", 0.7983, 0.2113, 0.8267], ["N", 0.3767, 0.1477, 0.7839], ["O", 0.9275, 0.4373, 0.7316], ["O", 0.1628, 0.8914, 0.7446], ["Y", 0.6388, 0.4554, 0.8443], ["O", 0.7705, 0.6299, 0.9101], ["O", 0.2623, 0.727, 0.7019], ["Si", 0.7935, 0.7602, 0.8871], ["O", 0.8478, 0.6352, 0.7469], ["O", 0.6613, 0.3251, 0.8101], ["N", 0.9012, 0.8406, 0.6841], ["O", 0.6626, 0.3279, 0.6289], ["Y", 0.134, 0.0121, 0.6637], ["Si", 0.3027, 0.3384, 0.7079], ["Y", 0.6935, 0.4597, 0.7169], ["O", 0.3705, 0.1739, 0.9647], ["O", 0.1548, 0.327, 0.9648], ["Y", 0.8681, 0.8147, 0.8198], ["O", 0.701, 0.7298, 0.7848], ["Si", 0.5534, 0.2023, 0.7859], ["Y", 0.5709, 0.6341, 0.931], ["O", 0.8459, 0.6741, 0.6313], ["O", 0.6386, 0.8143, 0.9639], ["N", 0.6639, 0.0699, 0.8779], ["O", 0.001, 0.4849, 0.6304], ["Y", 0.3202, 0.3369, 0.8871], ["O", 0.4658, 0.75, 0.8308], ["Y", 0.9964, 0.8331, 0.9358], ["Y", 0.9873, 0.5648, 0.8585], ["Y", 0.4977, 0.7999, 0.8757], ["O", 0.3552, 0.4085, 0.6763], ["O", 0.6505, 0.3602, 0.966], ["Y", 0.1972, 0.9619, 0.86], ["O", 0.8209, 0.0092, 0.828], ["O", 0.4957, 0.4842, 0.6272], ["N", 0.8515, 0.1638, 0.9601], ["Si", 0.836, 0.6763, 0.6673], ["O", 0.8823, 0.2763, 0.7805], ["N", 0.7086, 0.8446, 0.9025], ["N", 0.0145, 0.0243, 0.9601], ["O", 0.8309, 0.6667, 0.964], ["Y", 0.8591, 0.4876, 0.7807], ["O", 0.991, 0.4909, 0.9628], ["O", 0.3957, 0.8517, 0.9171], ["O", 0.996, 0.0201, 0.6296], ["O", 0.6633, 0.8121, 0.6291], ["Y", 0.2462, 0.2196, 0.8142], ["O", 0.7135, 0.9525, 0.7476], ["Y", 0.8132, 0.4485, 0.9242], ["O", 0.4115, 0.3893, 0.8429], ["O", 0.6616, 0.5615, 0.6748], ["Y", 0.0558, 0.6776, 0.7217], ["Si", 0.603, 0.1912, 0.884], ["O", 0.8646, 0.6016, 0.8222], ["Y", 0.1638, 0.4944, 0.927], ["N", 0.8023, 0.1513, 0.6315], ["Si", 0.0117, 0.1768, 0.9471], ["Y", 0.6616, 0.0197, 0.929], ["Y", 0.2514, 0.5956, 0.8147], ["Y", 0.8407, 0.3316, 0.6619], ["O", 0.5882, 0.0726, 0.7952], ["O", 0.1104, 0.6088, 0.7778], ["O", 0.1976, 0.7564, 0.8416], ["Y", 0.4753, 0.8073, 0.726], ["O", 0.25, 0.4065, 0.7901], ["O", 0.4842, 0.9725, 0.966], ["O", 0.1897, 0.1657, 0.7043], ["O", 0.2618, 0.4334, 0.7292], ["Y", 0.8024, 0.814, 0.7359], ["Si", 0.51, 0.2646, 0.9429], ["Y", 0.7379, 0.1669, 0.7334], ["O", 0.9047, 0.584, 0.6829], ["O", 0.3197, 0.1662, 0.6288], ["Y", 0.7922, 0.9903, 0.6624], ["O", 0.4371, 0.1475, 0.8714], ["N", 0.9777, 0.8733, 0.8843], ["Y", 0.6143, 0.8779, 0.7951], ["O", 0.0233, 0.4147, 0.8354], ["N", 0.0558, 0.2392, 0.9127], ["O", 0.714, 0.6877, 0.8566], ["O", 0.5496, 0.8502, 0.6792], ["Si", 0.3382, 0.8376, 0.9495], ["O", 0.0287, 0.5644, 0.9052], ["Y", 0.3518, 0.0932, 0.7279], ["O", 0.1551, 0.1587, 0.8601], ["O", 0.5009, 0.0165, 0.7328], ["N", 0.5931, 0.2005, 0.922], ["Y", 0.4969, 0.3104, 0.6587]]}, "definitions": "The barrier for holes is the channel's valence edge less the insulator's, and that for electrons is the insulator's conduction edge less the channel's. By our own rule, the glass's valence edge passes over one filled level for every 20 anions, which in oxides usually puts it 0.2 to 0.7 eV under the highest, and with nitrogen can put it further. Its conduction edge passes over up to as many empty levels that are spread over fewer than ten atoms.", "run_times": ["r²SCAN and HSE06 on the channel's crystal (8 atoms): 8 s on 16 vCPUs (Intel Xeon).", "melt, quench and vibrations of the glass with PET-MAD, 6 runs (103 atoms): 1,807 to 1,967 s each on 4 vCPUs (AMD EPYC).", "r²SCAN relaxation of the glass in the DFT code, 6 runs (103 atoms): 127 to 944 s each on 16 vCPUs (AMD EPYC).", "levels of the glass in the DFT code, once with HSE06 and twice with dielectric-dependent PBE0, 6 runs (103 atoms): 191 to 535 s each on 16 vCPUs (AMD EPYC, Intel Xeon).", "melt and quench of the insulator on the channel with PET-MAD, 10 runs (277 atoms): 583 to 3,719 s each on 16 vCPUs (AMD EPYC, Intel Xeon).", "r²SCAN relaxation of the stack in the DFT code, 10 runs (373 atoms): 190 to 739 s each on 16 vCPUs (AMD EPYC, Intel Xeon)."]}